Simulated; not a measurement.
{"step": "AlH3Br* + MoBr3* → MoHBr3* + AlH2Br*", "face": "Mo(110)", "about": "Part of a network of reactions for the thermal atomic layer deposition of Mo on itself. The slab was cut from the crystal at rev-vdW-DF2's lattice (a = 3.149 Å), and is 6.7 Å thick, with its lowest 50% of atoms held. In rev-vdW-DF2's tests of this slab with Cl, CO and an adatom, a finer k-mesh than the energies' moved an energy of adsorption by up to 0.03 eV (1.5%), a wider cell (where the site was the same) by 0.02 eV (0.8%), and more held layers by 0.02 eV (0.9%), where the percentages are of those energies' mean size. ", "method": "Plane-wave PAW DFT in our DFT code. rev-vdW-DF2 made the structures and vibrations, from starts that learned potentials proposed, and r²SCAN+rVV10, optB88-vdW and RPBE are single points on those structures. optB88-vdW is close kin to rev-vdW-DF2, so their agreement shows little, and RPBE has no dispersion, so it binds large fragments too weakly. A star marks what is adsorbed. Each fragment is alone in its cell on a clean face, where a film that grows is crowded and rough. Energies are electronic, with no zero-point energy unless they say so. The slab is Mo64, with its lowest 32 atoms held, in a cell of 1.12 nm² by 25 Å, with a dipole correction. Its k-mesh is 2×2 shifted for structures and 3×3 for energies, which are extrapolated from a Gaussian smearing of 0.2 eV. Each energy had a search for lower electronic states. rev-vdW-DF2's also tested for a magnet, and the other methods have spin only where it found one. Reactants and products are each at their lowest found, and apart, from runs that aren't among those timed here.", "search": "The learned potential PET-MAD began 36 scans and 80 guesses with the bonds half made, and refined the lowest.", "known_errors": ["Against 9 binding energies of H, O and small molecules on Ru, Rh and Ir, derived from measurements, the mean absolute error was 0.33 eV (29% of the mean size) in rev-vdW-DF2, 0.49 (43%) in r²SCAN+rVV10, 0.33 (29%) in optB88-vdW and 0.29 (25%) in RPBE. In rev-vdW-DF2, all of them were too strong. RPBE's error is mostly that of NH₃ and two alkanes, which it binds too weakly or not at all. In rev-vdW-DF2, 7 differences between them of over 0.2 eV (0.61 on average) were 25% off, and 100% had the right sign. So rev-vdW-DF2 missed our pass mark (0.2 eV and 25%, with differences under 50% off and 85% right in sign). Trends between faces are barely tested. No measured case had a halogen, a precursor or a large ligand, or was on Mo or a compound.", "In all 26 whole reactions that were checked against tabulated enthalpies (of metal halides, carbonyls and RuO₄), all four methods put the way from the gaseous precursor to the film too far uphill, by a mean 1.6 to 1.9 eV a molecule (47% to 57% of the mean size). Their spread doesn't show this error, and how it's shared among the steps is unknown.", "A random 162 steps were searched again on PET-MAD alone, about three times as hard and from another seed. In rev-vdW-DF2 its top was over 0.1 eV lower (about 14% of a typical barrier) in 24, and that much higher in 11. Only 10 of the lower ones were converged saddles that lead to the products, and those were at most 0.5 eV lower.", "As a test of the program alone, VASP made r²SCAN+rVV10 single points on the same structures for 1099 steps of smaller fragments without spin. Its barriers differed from our DFT code's by a mean 0.004 eV (0.6% of their mean size), and by at most 0.03."], "outcome": "Its barrier is unknown, which doesn't show that the step is slow. The search with the potential found no path from these reactants to these products.", "notes": ["MoBr3* has no energy, as it relaxed to MoBr* + 2 Br*."], "doubts": ["Some of these results are doubtful; see the notes after them."], "notes_on_the_results": {"doubts": ["AlH3Br* is 0.43 eV higher in rev-vdW-DF2 in the lowest pose found with no bond past the usual limit."]}, "run_times": ["a search for a fragment's poses with the learned potential PET-MAD (69 atoms): 158 s on 16 vCPUs (Intel Xeon).", "a search for a step's saddles with the learned potential PET-MAD (73 atoms): 948 s on 16 vCPUs (AMD EPYC)."]}